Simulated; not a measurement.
{"formula": "C8H20Cl4CuN2O4", "space_group": "P2_1/c", "property": "Bader charges", "method": {"name": "r²SCAN+rVV10, with Bader's analysis of the density", "program": "our DFT code", "known_error": "In our tests on over 100 crystals, our DFT code's and VASP's mean charges of an element differed by 0.01 e in the median, and by about 0.3 e at most, in perchlorates, where our DFT code's match a calculation with all the electrons."}, "notes": ["Sites are numbered by element in the order of the structure's list, and are given only where an element's atoms differ by 0.05 e or more.", "A Bader charge is not an oxidation state: in a salt it's usually smaller, and in an alloy it also counts how the atoms share the space.", "Our own script averages the atoms' charges, and gives any maximum of the density on a bond between two like atoms of a non-metal or metalloid to those atoms.", "The remaining notes are on the crystal's structure and ground state.", "r²SCAN binds monovalent Cu in halides too weakly against divalent Cu and the metal, by 0.3 to 0.5 eV for each Cu atom in our tests against measurement. So it makes the real CuCl, CuBr and CuI unstable, and halides with less Cu too stable.", "Without a U, the gap in r²SCAN+rVV10 of a compound with moments on an open d shell can be several times too narrow.", "r²SCAN+rVV10 can choose the wrong magnetic order, or give one to a crystal that really has none."], "caution": "The crystal's structure or ground state is in some doubt; see the notes after the results.", "values": {"mean_charges_e": {"N": -1.13, "H": 0.24, "Cu": 1.0, "C": 0.49, "O": -1.25, "Cl": -0.65}, "charges_of_unlike_sites_e": {"H1": 0.49, "H2": 0.48, "H3": 0.49, "H4": 0.07, "H5": 0.05, "H6": 0.06, "H7": 0.03, "H8": 0.06, "H9": 0.07, "H10": 0.66, "C1": 0.3, "C2": 0.03, "C3": 0.0, "C4": 1.65}, "mean_basin_volumes_Å3": {"N": 12.6, "H": 5.0, "Cu": 11.1, "C": 7.7, "O": 18.2, "Cl": 29.1}}, "structure": {"cell": {"a": 14.91, "b": 7.002, "c": 7.5, "beta": 89.51}, "sites": [["N", "4e", 0.1417, 0.0232, 0.4774], ["H", "4e", 0.1078, 0.504, 0.8614], ["H", "4e", 0.1085, 0.5487, 0.0788], ["H", "4e", 0.1376, 0.1688, 0.502], ["H", "4e", 0.2363, 0.6914, 0.9372], ["H", "4e", 0.2648, 0.0341, 0.344], ["H", "4e", 0.2514, 0.5457, 0.2453], ["H", "4e", 0.2887, 0.1669, 0.6469], ["H", "4e", 0.3814, 0.7216, 0.0976], ["H", "4e", 0.4207, -0.0047, 0.5119], ["H", "4e", 0.4525, 0.0729, 0.0998], ["Cu", "2a", 0, 0, 0], ["C", "4e", 0.2368, 0.5376, 0.9611], ["C", "4e", 0.2871, 0.0118, 0.6295], ["C", "4e", 0.3818, 0.5669, 0.1221], ["C", "4e", 0.4328, 0.5361, 0.2907], ["O", "4e", 0.3992, 0.0365, 0.9248], ["O", "4e", 0.4837, 0.0975, 0.2174], ["Cl", "4e", 0.0198, 0.7107, 0.2686], ["Cl", "4e", 0.1528, 0.0288, 0.0286]], "relaxed_in": "r²SCAN+rVV10", "starting_structure": "a measured one from the Crystallography Open Database"}, "ground_state": {"method": "r²SCAN+rVV10", "program": "our DFT code", "energy_above_hull_meV_per_atom": 95, "magnetic_order": "ferromagnetic", "kind_of_order_is_decided_in_this_method": false}, "notes_on_the_results": {"notes": ["The remaining notes are on the crystal's structure and ground state.", "Its volume ends 5% smaller than in the measured structure from which it began. The calculation leaves out thermal and zero-point expansion.", "The magnetic order is undecided, since the lowest states are too close to rank with confidence."]}, "run_times": {"this_property": ["Our DFT code, r²SCAN+rVV10 single point with Bader charges (78 atoms, 48 k-points, spin-polarised): 3.0 min on 16 vCPUs (Intel Xeon)."]}}